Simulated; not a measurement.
{"formula": "Y2CoPt", "space_group": "Pmc2_1", "property": "magnetic ground state among collinear orders", "method": {"name": "r²SCAN", "program": "dft", "known_error": "On metals of V to Ni other than oxides and halides in our tests, it told rightly whether a magnet has a net moment or is an antiferromagnet in 82 of 96, made strong magnets' net moments 14% too large on average, and gave moments to 13 of 22 that have no magnetic order. Its competing phases and elements may have used any of our builds. Put on one zero, their energies agreed within 0.13 meV per atom in nine of ten, but about one magnetic run in fifty ended in another state."}, "notes": ["The moments are spins alone, and a site's is that within a sphere whose radius is about 0.4 of its atom's shortest bond.", "A label such as Y1 counts that element's sites, in the structure's order.", "The values with spin–orbit coupling rest on a further run, with no atom moved and the spins started along c. All the others leave it out.", "r²SCAN puts the magnetic metals Cr, Fe and Co too low in energy beside many of their compounds, so one that has been made can seem unstable, most of all where that element is among its competing phases.", "Plain r²SCAN's moments in the antiferromagnetic metals that we tested were about right where the measured ones are large, but 1 to 2 μB too high where those are about 2 μB or less. Plain r²SCAN also gives moments, small or large, to many metals that have no magnetic order."], "caution": "Some of these results are doubtful; see the notes after them.", "values": {"magnetic_order": "antiferromagnetic", "kind_of_order_is_decided_in_this_method": true, "net_moment_μB_per_formula_unit": 0.0, "site_moments_μB": {"Y1": [0.09, -0.09, 0.03, -0.03], "Y2": [0.15, -0.15, 0.03, -0.03], "Co": [1.6, -1.6], "Pt": [0.08, -0.08, 0.05, -0.05]}, "with_spin_orbit": {"sizes_of_spin_moments_μB": {"Co": 1.59}}, "without_it_on_the_same_k_points": {"sizes_of_spin_moments_μB": {"Co": 1.59}}, "list_of_orders": [{"order": "spins opposed in none of the Co–Co pairs at 3.90 Å, none at 4.10 Å and all at 5.71 Å", "energy_meV_per_magnetic_atom": -17.2}, {"order": "the ground state's order (spins opposed in half of the Co–Co pairs at 3.90 Å, none at 4.10 Å and all at 5.71 Å)", "energy_meV_per_magnetic_atom": -3.0}, {"order": "parallel spins", "energy_meV_per_magnetic_atom": 0}, {"order": "spins opposed in half of the Co–Co pairs at 3.90 Å, none at 4.10 Å and none at 5.71 Å", "energy_meV_per_magnetic_atom": 13.5}, {"order": "spins opposed in all of the Co–Co pairs at 3.90 Å, none at 4.10 Å and none at 5.71 Å", "energy_meV_per_magnetic_atom": 29}]}, "structure": {"cell": {"a": 4.082, "b": 5.761, "c": 7.414}, "sites": [["Y", "2a", 0, 0.1168, 0], ["Y", "2b", 0.5, 0.3778, 0.3531], ["Co", "2a", 0, 0.3858, 0.6362], ["Pt", "2b", 0.5, 0.1292, 0.7142]], "relaxed_in": "r²SCAN", "starting_structure": "a calculated one from the Open Quantum Materials Database"}, "ground_state": {"method": "r²SCAN", "program": "dft", "energy_above_hull_meV_per_atom": 105}, "notes_on_the_results": {"notes": ["By their coarse meshes of k-points, the list's energies can be several meV off.", "Spins are opposed in half of the Co–Co pairs at 3.93 Å and in none at 4.08 Å. The spins form (011) layers 1.2 to 3.3 Å apart, two up and two down.", "This is the lowest state found from 13 collinear starts. The list's distances and energies, per Co, are from rougher runs with fewer k-points, on the structure relaxed from parallel spins. With the two compared states relaxed and with the full k-points, this state lies 19.3 meV per Co below parallel spins. The order that is lowest in the list ends 0.4 meV per Co above this one. The list leaves out further states, from +21 up.", "In its magnetic order, a distortion shifts atoms by up to 0.06 Å, which is averaged out in the structure that is given."]}}